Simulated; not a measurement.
{"material": "amorphous SiO₂/largely crystalline HfO₂ with an oxide layer of 50% Sr and 50% Ta", "family": "dipole layers between amorphous silica and largely crystalline hafnia", "design": {"dopant": "Ta", "codopant": "Sr", "share": 50}, "added_cations_1e14_per_cm2": {"Sr": 3.63, "Ta": 3.63}, "method": "Learned potentials made this structure. NEP89 quenched the two films, and PET-MAD relaxed them, and then, with every mass set to 25 u, melted the middle of the stack at 5000 K, held it at 3200 K for 4.5 ps, cooled it to 1400 K in 9 ps and then to 100 K, and relaxed it. r²SCAN at 500 eV (PAW, Γ point, dipole correction) then relaxed it for up to 12 steps, towards 0.12 eV/Å. Atoms tagged 0 stayed where the potentials put them, and those tagged 2 moved as one body. The undoped stacks' and crystalline oxides' values were calculated beforehand in the DFT code, with the same PAW files. A threshold shift is the vacuum step of a blank, which is the same stack with a layer of HfO₂, less this stack's.", "check_against_measurements": "This method missed its check: for six elements, differences between mean shifts were 0.32 V off, where 0.25 was allowed and predicting no change gives 0.44. That supports a large change's direction, and not its size. The other quantities are unchecked. Measured with Sr alone, in other stacks: the most negative of five caps of unknown dose (Kirsch et al., Applied Physics Letters, 2008), whose shifts were 0.25 to 0.6 V in size (Sivasubramani et al., VLSI Symposium 2007).", "limits": "There is no silicon channel, gate metal or fixed charge, and the layer was put at the interface by hand. The potentials have no explicit long-range electrostatics. PET-MAD's energies favour large dipoles more than r²SCAN's do, so it probably exaggerates differences between layers. The slab's free faces can set its gap. The melt's height is fixed by an assumed volume for each oxide, which the added thickness mostly repeats.", "note": "This is one small glass. Its step scatters from glass to glass by 0.6 to 1.2 V, depending on the layer, so only the mean of many is a prediction. A state's shares are as the DFT code divides it among the atoms, and another division would give other shares.", "zero_of_the_shifts": "The blank only adds HfO₂ to HfO₂, which should shift nothing, yet its vacuum step lies 0.26 ± 0.05 V from that of the stack with no layer, for an unknown cause. So the zero of these shifts is unsure by about that much, and those from the blank were mostly more negative than the measured ones.", "threshold_shift_of_all_cells_V": {"mean": -0.627, "standard_error": 0.074, "cells": 128, "mean_from_the_stack_with_no_layer": -0.362}, "r2SCAN": {"vacuum_step_hafnia_less_silica_eV": -0.417, "slab_gap_eV": 4.444, "highest_filled_state_shares": {"O": 0.95, "Si": 0.0, "Hf": 0.02, "Ta": 0.02, "Sr": 0.01}, "lowest_empty_state_shares": {"O": 0.43, "Si": 0.02, "Hf": 0.34, "Ta": 0.21, "Sr": 0.01}, "threshold_shift_V": -1.011, "largest_force_left_eV_per_angstrom": 0.082, "dopants": {"Sr": {"effective_coordination_number": 5.73, "oxygen_bond_angstrom": 2.57, "share_of_its_oxygens_on_Si": 0.4, "share_of_its_oxygens_on_Hf": 0.5}, "Ta": {"effective_coordination_number": 4.69, "oxygen_bond_angstrom": 1.922, "share_of_its_oxygens_on_Si": 0.24, "share_of_its_oxygens_on_Hf": 0.41}}, "Si_O_Si_bridges": 44, "oxygens_on_one_Si": 8, "O_O_bonds": 0}, "structure_from_the_learned_potentials": {"cell_angstrom": [10.5, 10.5, 29.0], "elements": "O Si Si Si O O O Si O O O Si Si O Si O Si Si Si O Si O O Si O O O Si Si O O O O O Si O O Si O O Si O O O O Si O O Si O O O O Si O Si O O O Si Si O O Si O O O O O O O O O O O O O O O Hf O O O Hf O O O Hf O O Hf O Hf O O O O Hf O O O Hf O O Hf O O Hf Hf Hf O O O Hf O Hf O O O O O Hf Hf Hf Hf O O O Hf Hf O O Hf O O O Hf Hf Hf O Hf O O O O O Ta O O Sr Ta Sr Ta O O Sr O Ta O O Sr O O O O O", "tags": "0011110000011011100100011010011000111010011111001101010011111000110111101221211111121212122121112112222112212112212122121212211112221222112122211111111111111111111111", "positions_angstrom": [[3.377, 3.662, 5.695], [4.443, 4.417, 6.679], [5.156, 7.021, 9.618], [6.778, 3.311, 10.744], [8.526, 8.996, 14.152], [1.128, 6.381, 11.816], [4.053, 10.207, 8.143], [3.452, 9.07, 7.14], [10.32, 10.194, 5.508], [0.429, 7.787, 6.792], [9.6, 4.135, 7.006], [2.784, 10.411, 11.773], [4.78, 9.982, 9.593], [0.727, 4.237, 5.051], [4.188, 1.689, 16.575], [2.631, 3.434, 10.251], [0.847, 7.874, 11.204], [1.226, 7.245, 8.14], [0.24, 4.218, 8.125], [5.558, 4.502, 14.023], [5.361, 7.169, 6.623], [0.87, 9.965, 7.963], [9.397, 2.346, 5.017], [8.589, 8.61, 12.615], [0.71, 1.592, 9.693], [4.699, 8.564, 6.236], [7.174, 3.813, 9.258], [9.644, 3.925, 5.419], [10.428, 0.563, 8.638], [1.976, 9.072, 11.382], [9.046, 0.163, 9.459], [4.219, 6.012, 6.556], [7.773, 5.666, 7.65], [6.551, 6.678, 5.631], [1.413, 2.514, 10.857], [7.36, 4.444, 11.776], [9.736, 4.064, 9.352], [0.819, 9.331, 6.463], [4.843, 3.14, 16.397], [2.749, 7.837, 7.978], [1.814, 3.294, 5.898], [6.14, 6.597, 10.8], [0.056, 5.101, 13.95], [10.31, 4.329, 18.005], [7.975, 7.07, 12.515], [1.116, 4.954, 12.683], [6.019, 4.172, 6.286], [0.948, 5.666, 8.236], [7.688, 0.269, 10.41], [6.346, 10.406, 9.54], [9.992, 1.498, 7.385], [10.064, 8.508, 11.937], [1.41, 1.772, 5.487], [3.982, 4.192, 9.778], [2.364, 9.515, 6.012], [7.235, 5.285, 6.141], [3.955, 0.323, 10.703], [5.121, 3.438, 10.746], [0.674, 7.766, 9.585], [8.333, 4.913, 8.986], [7.521, 6.043, 11.382], [4.112, 3.984, 8.203], [5.928, 7.349, 8.151], [10.37, 1.303, 5.803], [4.026, 5.832, 9.806], [0.634, 3.631, 11.758], [1.483, 3.366, 7.495], [7.805, 9.716, 11.64], [4.557, 8.449, 10.048], [8.508, 6.083, 10.095], [2.577, 4.684, 13.283], [8.346, 4.826, 5.024], [7.671, 2.06, 18.038], [3.475, 5.375, 22.165], [10.474, 0.124, 22.162], [5.333, 0.568, 16.809], [6.974, 7.903, 21.975], [5.192, 4.031, 20.067], [1.617, 4.06, 19.955], [3.416, 8.124, 19.878], [5.224, 9.202, 20.225], [10.498, 1.536, 18.379], [3.452, 10.288, 13.218], [10.475, 3.901, 23.551], [1.845, 1.512, 20.229], [8.723, 2.608, 23.922], [8.761, 4.142, 20.014], [1.724, 1.238, 22.445], [8.681, 1.555, 20.317], [5.224, 7.86, 23.93], [3.475, 3.9, 23.547], [1.986, 1.371, 11.888], [5.226, 1.237, 22.445], [10.405, 9.508, 18.303], [1.759, 6.743, 20.33], [5.275, 1.564, 20.18], [3.473, 2.649, 21.961], [8.81, 0.258, 18.688], [3.478, 9.635, 18.482], [1.728, 5.048, 23.982], [3.474, 0.122, 22.159], [8.724, 6.493, 22.462], [1.724, 2.607, 23.915], [3.368, 6.883, 18.272], [1.698, 5.558, 18.505], [8.725, 10.304, 23.979], [10.475, 5.377, 22.169], [7.008, 8.202, 19.888], [10.473, 9.157, 23.557], [1.642, 0.167, 18.524], [5.213, 6.737, 20.264], [5.224, 2.606, 23.917], [10.467, 2.653, 21.964], [8.667, 5.702, 18.469], [5.225, 5.047, 23.98], [10.469, 8.161, 19.918], [10.465, 7.904, 21.976], [8.722, 7.861, 23.937], [8.729, 0.218, 16.508], [6.973, 2.651, 21.962], [6.906, 4.539, 18.374], [8.724, 1.24, 22.447], [7.037, 3.076, 19.819], [5.227, 6.489, 22.458], [6.976, 3.9, 23.55], [7.066, 7.082, 18.238], [9.288, 6.308, 16.356], [10.102, 2.802, 15.644], [5.148, 0.133, 18.804], [3.474, 9.156, 23.554], [6.976, 5.376, 22.167], [1.726, 10.303, 23.976], [10.417, 2.962, 19.784], [5.223, 10.302, 23.976], [1.722, 7.861, 23.929], [8.726, 5.049, 23.983], [5.132, 5.574, 18.583], [3.418, 2.983, 19.808], [6.975, 9.155, 23.556], [0.032, 6.849, 18.446], [1.725, 6.49, 22.459], [6.975, 0.122, 22.162], [3.472, 7.9, 21.973], [8.682, 6.765, 20.281], [7.019, 2.179, 15.059], [1.478, 5.408, 16.373], [6.216, 4.224, 15.666], [1.839, 8.344, 14.544], [1.792, 10.153, 16.525], [6.752, 9.146, 15.92], [8.431, 2.085, 16.21], [3.389, 6.306, 15.068], [2.96, 9.709, 15.054], [8.119, 4.197, 16.104], [3.356, 1.33, 15.261], [10.322, 8.603, 15.915], [5.429, 5.74, 16.465], [10.254, 4.785, 15.825], [3.414, 1.678, 18.07], [6.963, 9.791, 18.438], [3.974, 2.737, 13.274], [3.448, 4.404, 18.33], [7.357, 1.805, 10.983], [8.738, 9.308, 20.167], [4.391, 8.669, 15.501], [1.669, 9.288, 20.08]]}, "structure_after_r2SCAN": {"cell_angstrom": [10.5, 10.5, 29.0], "elements": "O Si Si Si O O O Si O O O Si Si O Si O Si Si Si O Si O O Si O O O Si Si O O O O O Si O O Si O O Si O O O O Si O O Si O O O O Si O Si O O O Si Si O O Si O O O O O O O O O O O O O O O Hf O O O Hf O O O Hf O O Hf O Hf O O O O Hf O O O Hf O O Hf O O Hf Hf Hf O O O Hf O Hf O O O O O Hf Hf Hf Hf O O O Hf Hf O O Hf O O O Hf Hf Hf O Hf O O O O O Ta O O Sr Ta Sr Ta O O Sr O Ta O O Sr O O O O O", "tags": "0011110000011011100100011010011000111010011111001101010011111000110111101221211111121212122121112112222112212112212122121212211112221222112122211111111111111111111111", "positions_angstrom": [[3.377, 3.662, 5.695], [4.443, 4.417, 6.679], [5.176, 7.025, 9.628], [6.815, 3.293, 10.709], [8.561, 9.011, 14.098], [1.22, 6.424, 11.699], [4.053, 10.207, 8.143], [3.452, 9.07, 7.14], [10.32, 10.194, 5.508], [0.429, 7.787, 6.792], [9.6, 4.135, 7.006], [2.837, 10.453, 11.712], [4.805, 9.99, 9.571], [0.727, 4.237, 5.051], [4.272, 1.878, 16.307], [2.668, 3.423, 10.236], [0.886, 7.923, 11.156], [1.226, 7.245, 8.14], [0.24, 4.218, 8.125], [5.66, 4.841, 13.72], [5.361, 7.169, 6.623], [0.87, 9.965, 7.963], [9.397, 2.346, 5.017], [8.624, 8.601, 12.572], [0.722, 1.597, 9.683], [4.699, 8.564, 6.236], [7.19, 3.787, 9.217], [9.644, 3.925, 5.419], [10.428, 0.563, 8.638], [2.003, 9.132, 11.306], [9.053, 0.158, 9.446], [4.219, 6.012, 6.556], [7.773, 5.666, 7.65], [6.551, 6.678, 5.631], [1.438, 2.52, 10.842], [7.44, 4.414, 11.721], [9.737, 4.051, 9.347], [0.819, 9.331, 6.463], [4.783, 3.348, 15.879], [2.749, 7.837, 7.978], [1.814, 3.294, 5.898], [6.16, 6.579, 10.8], [0.115, 5.224, 13.799], [10.399, 4.535, 17.779], [8.024, 7.056, 12.488], [1.177, 5.007, 12.569], [6.019, 4.172, 6.286], [0.948, 5.666, 8.236], [7.698, 0.25, 10.384], [6.371, 10.395, 9.493], [9.992, 1.498, 7.385], [10.105, 8.524, 11.913], [1.41, 1.772, 5.487], [4.005, 4.201, 9.776], [2.364, 9.515, 6.012], [7.235, 5.285, 6.141], [3.979, 0.386, 10.625], [5.161, 3.453, 10.727], [0.654, 7.807, 9.549], [8.341, 4.902, 8.972], [7.552, 6.027, 11.368], [4.112, 3.984, 8.203], [5.928, 7.349, 8.151], [10.37, 1.303, 5.803], [4.042, 5.839, 9.807], [0.655, 3.668, 11.693], [1.483, 3.366, 7.495], [7.815, 9.679, 11.591], [4.596, 8.463, 10.06], [8.514, 6.086, 10.063], [2.642, 4.724, 13.14], [8.346, 4.826, 5.024], [7.787, 2.319, 17.791], [3.63, 5.652, 21.931], [10.629, 0.401, 21.928], [5.463, 0.811, 16.566], [7.129, 8.179, 21.741], [5.339, 4.309, 19.838], [1.76, 4.325, 19.696], [3.57, 8.385, 19.651], [5.366, 9.492, 20.016], [10.642, 1.767, 18.171], [3.605, 10.292, 13.094], [10.63, 4.178, 23.317], [2.005, 1.781, 19.996], [8.878, 2.884, 23.688], [8.913, 4.408, 19.813], [1.88, 1.515, 22.211], [8.817, 1.83, 20.075], [5.379, 8.137, 23.696], [3.63, 4.177, 23.314], [2.019, 1.389, 11.877], [5.382, 1.514, 22.211], [10.517, 9.748, 18.089], [1.916, 7.01, 20.093], [5.421, 1.845, 19.943], [3.628, 2.926, 21.727], [8.942, 0.511, 18.467], [3.63, 9.892, 18.27], [1.884, 5.324, 23.748], [3.63, 0.399, 21.925], [8.88, 6.77, 22.228], [1.879, 2.884, 23.681], [3.523, 7.125, 18.048], [1.868, 5.819, 18.268], [8.88, 10.581, 23.745], [10.631, 5.654, 21.935], [7.141, 8.482, 19.673], [10.629, 9.434, 23.323], [1.767, 0.398, 18.317], [5.377, 7.017, 20.021], [5.38, 2.883, 23.683], [10.622, 2.929, 21.73], [8.802, 5.958, 18.274], [5.38, 5.323, 23.746], [10.606, 8.412, 19.69], [10.621, 8.181, 21.742], [8.877, 8.138, 23.703], [8.808, 0.426, 16.273], [7.128, 2.927, 21.728], [7.071, 4.798, 18.152], [8.879, 1.517, 22.213], [7.19, 3.346, 19.599], [5.382, 6.766, 22.224], [7.131, 4.176, 23.316], [7.208, 7.373, 17.988], [9.356, 6.478, 16.196], [10.167, 2.962, 15.462], [5.286, 0.407, 18.582], [3.63, 9.432, 23.32], [7.132, 5.652, 21.933], [1.881, 10.579, 23.742], [10.562, 3.212, 19.557], [5.379, 10.579, 23.742], [1.877, 8.138, 23.695], [8.882, 5.325, 23.749], [5.284, 5.817, 18.354], [3.566, 3.243, 19.572], [7.13, 9.432, 23.322], [0.191, 7.088, 18.214], [1.88, 6.767, 22.225], [7.131, 0.399, 21.928], [3.628, 8.177, 21.739], [8.825, 7.046, 20.048], [7.03, 2.41, 14.791], [1.574, 5.62, 16.166], [6.301, 4.417, 15.335], [1.959, 8.44, 14.379], [1.892, 10.248, 16.368], [6.849, 9.075, 15.887], [8.464, 2.264, 15.947], [3.504, 6.413, 14.818], [3.087, 9.782, 14.937], [8.191, 4.39, 15.775], [3.383, 1.389, 15.069], [10.447, 8.738, 15.76], [5.559, 5.903, 16.241], [10.326, 4.943, 15.688], [3.557, 1.936, 17.821], [7.094, 10.055, 18.235], [4.079, 2.846, 13.201], [3.614, 4.635, 18.072], [7.363, 1.78, 10.958], [8.878, 9.584, 19.958], [4.508, 8.738, 15.391], [1.806, 9.545, 19.857]]}, "run_times": ["melt and quench of 2 cells with the learned potential PET-MAD, 64 runs (166 atoms): 3,141 to 6,192 s each on 4 vCPUs (AMD EPYC).", "r²SCAN relaxation, 128 runs (166 atoms): 117 to 1,399 s each on 16 vCPUs (AMD EPYC, Intel Xeon).", "HSE06 single point, 4 runs (166 atoms): 472 to 750 s each on 16 vCPUs (AMD EPYC, Intel Xeon)."]}